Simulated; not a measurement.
{"formula": "LiMgAs", "space_group": "F-43m", "property": "band gap under pressure", "method": {"name": "r²SCAN, from cells of slightly less and more volume with the shape and atoms relaxed, at 0 K", "program": "dft", "known_error": "In our tests of r²SCAN on nine mostly stiff crystals without moments, the gap's dE/d ln V was on average 1.0 eV from the measured one and its dE/dP 7 meV per GPa, though a soft crystal's error per GPa can be many times that."}, "notes": ["The remaining notes are on the crystal's structure and ground state.", "The gap in r²SCAN is typically 20 to 30% too narrow, by our tests."], "caution": "Some of these results are doubtful; see the notes after them.", "structure": {"cell": {"a": 6.164}, "sites": [["Li", "4a", 0, 0, 0], ["Mg", "4b", 0.5, 0.5, 0.5], ["As", "4c", 0.25, 0.25, 0.25]], "relaxed_in": "r²SCAN", "starting_structure": "a calculated one from the Materials Project"}, "values": {"gap_slope_with_pressure_meV_per_GPa": -15.8, "gap_slope_with_log_volume_eV": 0.8, "least_direct_gap_slope_with_log_volume_eV": -5.56, "hydrostatic_bulk_modulus_GPa": 50.6}, "ground_state": {"method": "r²SCAN", "program": "dft", "energy_above_hull_meV_per_atom": 0, "band_gap_eV": 1.77, "magnetic_order": "none"}, "notes_on_the_results": {"notes": ["With 2% less and more volume (steps of 0.02 in ln V), and the shape and atoms relaxed, the pressure changes by +1.05 and −0.97 GPa, which is a bulk modulus of 50.6 GPa.", "The r²SCAN gap changes by −16 meV when squeezed and by +15 meV when stretched, so dE/d ln V is 0.80 eV and dE/dP is −15.8 meV per GPa.", "The least direct gap changes by +112 meV when squeezed and by −110 meV when stretched, so its dE/d ln V is −5.56 eV and its dE/dP is 109.9 meV per GPa.", "A slope of under 1 eV in the volume is within the method's error, so even its sign is unsure."]}, "run_times": {"this_property": ["r²SCAN relaxation in a fixed cell, 3 runs (3 atoms, 9×9×9 k-mesh, 1 step): 6 to 7 s each on 4 vCPUs (AMD EPYC), summing to 20 s.", "r²SCAN single point with band energies, 3 runs (3 atoms, 6×6×6 k-mesh, bands at 33 k-points): 5 to 6 s each on 4 vCPUs (AMD EPYC), summing to 17 s.", "Together these used 2.5 vCPU-minutes."]}}